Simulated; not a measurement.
{"formula": "LaNiRhIn2", "space_group": "P4/nmm", "property": "Bader charges", "method": {"name": "r²SCAN, with Bader's analysis of the density", "program": "our DFT code", "known_error": "In our tests on over 100 crystals, our DFT code's and VASP's mean charges of an element differed by 0.01 e in the median, and by about 0.3 e at most, in perchlorates, where our DFT code's match a calculation with all the electrons."}, "notes": ["Sites are numbered by element in the order of the structure's list, and are given only where an element's atoms differ by 0.05 e or more.", "A Bader charge is not an oxidation state: in a salt it's usually smaller, and in an alloy it also counts how the atoms share the space.", "Our own script averages the atoms' charges, and gives any maximum of the density on a bond between two like atoms of a non-metal or metalloid to those atoms.", "Electrons between the atoms, as in an electride, count as an atom's unless the density has a maximum there."], "structure": {"origin_choice": 2, "cell": {"a": 4.573, "c": 10.118}, "sites": [["La", "2c", 0.25, 0.25, 0.2328], ["Ni", "2c", 0.25, 0.25, 0.6199], ["Rh", "2a", 0.75, 0.25, 0], ["In", "2b", 0.75, 0.25, 0.5], ["In", "2c", 0.25, 0.25, 0.8659]], "relaxed_in": "r²SCAN", "starting_structure": "a calculated one from the Open Quantum Materials Database"}, "values": {"mean_charges_e": {"La": 1.57, "Ni": -0.72, "Rh": -0.91, "In": 0.03}, "charges_of_unlike_sites_e": {"In1": -0.05, "In2": 0.11}, "mean_basin_volumes_Å3": {"La": 22.9, "Ni": 18.6, "Rh": 21.6, "In": 21.3}}, "ground_state": {"method": "r²SCAN", "program": "our DFT code", "energy_above_hull_meV_per_atom": 97, "magnetic_order": "none"}, "run_times": {"this_property": ["Our DFT code, r²SCAN single point with Bader charges (10 atoms, 432 k-points): 23 s on 4 vCPUs (AMD EPYC)."]}}